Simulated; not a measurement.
{"formula": "WO2F2", "space_group": "Pmc2_1", "property": "Seebeck coefficient against doping and temperature", "of": {"carriers": "electrons"}, "method": {"name": "Boltzmann equation at a constant relaxation time, on HSE06's bands with spin–orbit coupling, as our own script fitted them to its levels and r²SCAN's", "program": "The DFT code and BoltzTraP2 26.3.1", "known_error": "In our only tests with gaps over 1 eV in r²SCAN, on three oxides and TiCoSb, whose gaps reach 2.2 eV, it fell short of all 14 measured coefficients, typically by a third."}, "notes": ["BoltzTraP2 interpolated the bands from 361 k-points that symmetry leaves distinct, and misses further points near the edges by about 2 meV.", "Each mass is that of one parabolic band with as many electrons and the same conductivity or Seebeck coefficient.", "While one sign of carrier conducts, the coefficient depends on how the relaxation time changes with energy, and not on its length. The second set of values has scattering in proportion to the density of states, which in doped crystals missed measurements by more, nearly always falling short, and sometimes had the wrong sign.", "The highest power factor is sought among the dopings of 10¹⁷ to 10²¹ per cm³ that give the coefficient the carriers' own sign, and leave the Fermi level within 0.5 eV of the gap.", "Doping only moves the Fermi level in the static crystal's bands, which is crude at 10²¹ per cm³. Phonon drag and polarons are left out, and whether the crystal can be so doped or so heated isn't calculated.", "The remaining notes are on the crystal's structure and ground state.", "The gap in r²SCAN+rVV10 is typically 20 to 30% too narrow, by our tests."], "caution": "Some of these results are doubtful; see the notes after them.", "values": {"net_doping_per_cm3": [1e+18, 1e+19, 1e+20, 1e+21], "seebeck_coefficient_microvolt_per_K": {"300 K": [-549, -350, -155, -23], "600 K": [-610, -412, -214, -46], "900 K": [-646, -447, -249, -68]}, "seebeck_coefficient_with_scattering_by_density_of_states_microvolt_per_K": {"300 K": [-542, -344, -151, -21], "600 K": [-605, -407, -210, -43], "900 K": [-641, -442, -245, -63]}, "seebeck_coefficient_by_axis_microvolt_per_K": {"a": {"300 K": [-480, -282, -95, -66], "600 K": [-588, -392, -214, -119], "900 K": [-704, -535, -359, -277]}, "b": {"300 K": [-545, -347, -152, -25], "600 K": [-608, -410, -213, -50], "900 K": [-646, -448, -250, -71]}, "c": {"300 K": [-551, -353, -157, -21], "600 K": [-611, -413, -215, -44], "900 K": [-645, -447, -249, -66]}}, "conductivity_over_relaxation_time_1e18_per_ohm_m_s": {"300 K": [0.041, 0.41, 4.1, 37], "600 K": [0.04, 0.4, 4.0, 36], "900 K": [0.039, 0.39, 3.9, 36]}, "conductivity_over_relaxation_time_by_axis_1e18_per_ohm_m_s": {"a": {"300 K": [1e-06, 9.8e-06, 6.7e-05, 0.0011], "600 K": [6.5e-07, 6.4e-06, 5.7e-05, 0.0012], "900 K": [6.8e-07, 7e-06, 7e-05, 0.0018]}, "b": {"300 K": [0.048, 0.47, 4.6, 42], "600 K": [0.045, 0.45, 4.4, 42], "900 K": [0.044, 0.44, 4.3, 41]}, "c": {"300 K": [0.076, 0.76, 7.6, 68], "600 K": [0.075, 0.75, 7.4, 67], "900 K": [0.073, 0.73, 7.3, 67]}}, "fermi_level_above_the_conduction_band_bottom_eV": {"300 K": [-0.11, -0.05, 0.02, 0.3], "600 K": [-0.26, -0.14, -0.01, 0.3], "900 K": [-0.43, -0.25, -0.06, 0.3]}, "conductivity_mass_in_electron_masses": {"300 K": [0.68, 0.68, 0.69, 0.77], "600 K": [0.71, 0.71, 0.71, 0.78], "900 K": [0.72, 0.72, 0.73, 0.78]}, "seebeck_mass_in_electron_masses": {"300 K": [1.5, 1.5, 1.4, 0.76], "600 K": [1.2, 1.2, 1.2, 0.78], "900 K": [1.1, 1.1, 1.0, 0.77]}, "highest_power_factor_over_relaxation_time_1e10_W_per_m_K2_s": {"300 K": 9.8, "600 K": 19, "900 K": 28}, "doping_at_that_power_factor_per_cm3": {"300 K": 9e+19, "600 K": 2e+20, "900 K": 3e+20}, "seebeck_coefficient_at_that_power_factor_microvolt_per_K": {"300 K": -168, "600 K": -169, "900 K": -168}, "gap_of_these_bands_eV": 3.72}, "structure": {"cell": {"a": 6.459, "b": 3.878, "c": 7.67}, "sites": [["W", "2a", 0, 0.0539, 0], ["O", "2a", 0, 0.0052, 0.2284], ["O", "2a", 0, 0.496, 0.481], ["F", "4c", 0.2798, 0.0186, 0.4654]], "relaxed_in": "r²SCAN+rVV10", "starting_structure": "a calculated one from the Materials Project"}, "ground_state": {"method": "r²SCAN+rVV10", "program": "dft", "energy_above_hull_meV_per_atom": 60, "magnetic_order": "none"}, "notes_on_the_results": {"notes": ["The bands are r²SCAN's, corrected by a fit to HSE06's own levels at 42 k-points. Near the edges the fit misses a point that is left out of it by about 1 meV, on average.", "The bands have a gap of 3.72 eV, against a gap of 2.77 eV in r²SCAN with spin–orbit coupling.", "Within 0.3 eV of their bottom, the conduction bands have minima at a point near k = (0.37, 0.04, 0) (2 valleys, in one spin–orbit branch). Here k is in the reciprocal axes of the conventional cell. Valleys with a barrier of under 15 meV between them count as one. Where the coupling parts the spins, a valley that is named for a point may lie beside it.", "The values without an axis are for grains of all orientations side by side. It can conduct under 5% as well along a as it does at best, so the coefficient there is of little use.", "The remaining notes are on the crystal's structure and ground state.", "The crystal lies 60 meV per atom above another structure of this formula, one from the Materials Project in space group Cmcm."]}, "run_times": {"this_property": ["r²SCAN single point, 2 runs (10 atoms): 7 s (54 k-points) and 16 s (200 k-points) on 4 vCPUs (Intel Xeon 6975P-C).", "r²SCAN single point with band energies, 3 runs (10 atoms, 54 k-points): from 5 s (bands at 10 k-points) to 20 s (bands at 87 k-points) on 4 vCPUs, summing to 41 s.", "r²SCAN+SOC single point with band energies, 6 runs (10 atoms, 54 k-points): from 12 s (bands at 12 k-points) to 48 s (bands at 91 k-points) on 16 vCPUs (Intel Xeon), summing to 3.4 min.", "r²SCAN+SOC single point with band energies (10 atoms, 54 k-points, bands at 4 k-points): 35 s on 4 vCPUs (Intel Xeon).", "Gaussian-process model of a hybrid's correction to the bands, 3 runs: 1 s each on 4 vCPUs (Intel Xeon), summing to 3 s.", "HSE06+SOC single point with band energies, 2 runs (10 atoms, 45 k-points, light settings): 3.5 min (bands at 12 k-points) and 3.5 min (bands at 18 k-points) on 16 vCPUs (Intel Xeon).", "BoltzTraP2, band interpolation and Boltzmann transport (10 atoms, 10 bands, 361 irreducible k-points): 5 s on 4 vCPUs (Intel Xeon).", "BoltzTraP2, band interpolation and search for valleys (10 atoms, 10 bands, 361 irreducible k-points): 3 s on 4 vCPUs (Intel Xeon).", "Together these used 2.9 vCPU-hours."]}}